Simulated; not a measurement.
{"formula": "Sr4AsSe2I", "space_group": "P2/m", "property": "refractive index and optical absorption", "method": {"name": "r²SCAN+rVV10 by independent particles, moved to HSE06's gap, without excitons, local fields, phonons or spin–orbit coupling", "program": "dft", "known_error": "In our tests on 54 crystals with direct gaps over 1.2 eV, it missed the refractive index measured below the gap by 3% on average, while Abbe numbers were about a quarter too high, and absorption near the edge was often only half the measured."}, "notes": ["If p, d or f levels of I form a band edge, spin–orbit coupling mixes them, which can brighten a weak or forbidden transition, though not one that parity forbids, and can shrink the spread between polarisations.", "The onsets share the error of HSE06's gap. In our tests on 150 semiconductors to which it gave 1 to 4 eV, HSE06 missed the measured gap by 0.3 eV on average, and was up to about 1 eV too narrow in ionic ones."], "caution": "Some of these results are doubtful; see the notes after them.", "values": {"refractive_index_at_long_wavelengths": 2.36, "electronic_permittivity": 5.56, "refractive_index_at_589_nm": 2.64, "refractive_index_at_589_nm_by_polarisation": {"at 53° from c": 2.57, "along b": 2.57, "at 34° from a": 2.78}, "birefringence_at_long_wavelengths": 0.055, "birefringence_at_589_nm": 0.218, "abbe_number": null, "onset_of_direct_absorption_at_1_per_μm_eV": 1.59, "onset_above_band_gap_eV": 0.37, "onset_of_direct_absorption_at_10_per_μm_eV": 2.71, "direct_absorption_at_589_nm_per_μm": 3.5, "efficiency_of_an_ideal_solar_cell_0.5_μm_thick_by_direct_absorption_percent": 23.7}, "structure": {"cell": {"a": 7.771, "b": 4.512, "c": 7.828, "beta": 108.79}, "sites": [["Sr", "2m", 0.2668, 0, 0.7786], ["Sr", "2n", 0.2501, 0.5, 0.2315], ["As", "1a", 0, 0, 0], ["Se", "1e", 0.5, 0.5, 0], ["Se", "1g", 0.5, 0, 0.5], ["I", "1f", 0, 0.5, 0.5]], "relaxed_in": "r²SCAN+rVV10", "starting_structure": "a calculated one from the Alexandria database"}, "ground_state": {"method": "r²SCAN+rVV10", "program": "dft", "energy_above_hull_meV_per_atom": 59, "magnetic_order": "none"}, "notes_on_the_results": {"notes": ["Every transition is moved up by 0.39 eV, which makes the least direct gap 1.22 eV, as in HSE06. That is also its band gap.", "The transition across r²SCAN+rVV10's least direct gap, at Γ, is weak: its Kane energy 2|p|²/m is 0.24 eV, as a mean over polarisations. The first transition at that point whose mean Kane energy is 1 eV or more lies 1.42 eV higher.", "Direct absorption that is under 1 per μm, but can still matter in a thick piece, begins at the least direct gap of 1.22 eV.", "Some polarisation reaches 1 per μm at 1.26 eV, and at 2.00 eV all of them do, a spread of 0.75 eV. The first polarisation lies along b and the last at 20° from a, 90° apart. In between, the strongest absorption falls back to 1.8 per μm, at 1.76 eV.", "Up to 8 eV, the mean ε₂, smoothed by 0.1 eV, has peaks of 6.6 at 6.0 eV and 6.0 at 7.2 eV.", "Light of 589 nm lies above the direct gap, so the index there is the real part of a complex one, which we haven't tested and which can change fast with the wavelength. The mean index rises by 0.1249 from 656 to 486 nm, for an Abbe number of 13.1, which doesn't count, since the crystal absorbs at or near those wavelengths.", "Sunlight (AM1.5G) offers 39.1 mA/cm² above the band gap of 1.22 eV, of which a film 500 nm thick on a mirror, with no reflection at its front, absorbs 28.2. With only the radiative loss of a perfect absorber with that gap, a film's efficiency would be 23.7%.", "The remaining notes are on the crystal's structure and ground state.", "At its size, the gap in r²SCAN+rVV10 is typically 20 to 40% too narrow, by our tests, and can be under half the real one."]}, "run_times": {"this_property": ["HSE06 single point with band energies (8 atoms, 54 k-points, bands at 3 k-points): 46 s on 16 vCPUs (Intel Xeon).", "r²SCAN+rVV10 single point with independent-particle optics (8 atoms, 120 k-points, 60-point k-mesh for the optics, 118 bands, k·p interpolation between the k-points): 2.1 min on 4 vCPUs (Intel Xeon).", "r²SCAN+rVV10 single point with independent-particle optics (8 atoms, 120 k-points, 1 k-point for the optics, 34 empty bands): 64 s on 4 vCPUs (Intel Xeon).", "Together these used 25 vCPU-minutes."]}}